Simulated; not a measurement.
{"material": "AlN with Mg on 8.33% of the cation sites and Ti on 8.33% of the cation sites, as a (0001) film at +2% biaxial strain", "series": ["AlN with 4 Mg on cation sites and 4 Ti on cation sites, in a cell of 48 formula units, as a film: the strain changes", "AlN with 4 X on cation sites and 4 Ti on cation sites, in a cell of 48 formula units, as a film at +2% strain: the element X changes", "AlN with 4 Mg on cation sites and 4 X on cation sites, in a cell of 48 formula units, as a film at +2% strain: the element X changes", "AlN with n Mg on cation sites and n Ti on cation sites, in a cell of 48 formula units, as a film at +2% strain: the number n changes"], "method": "Plane-wave PAW DFT in our DFT code, with static nuclei, in a neutral periodic cell of 48 formula units, Al40Mg4Ti4N48. Structures were searched with the learned potential PET-MAD, which also proposed the steps, and relaxed on r²SCAN+rVV10's forces at the k-point (¼, ¼, ¼). Values in r²SCAN, PBEsol and LDA are each relaxed again in that functional, on its own lattice, and HSE06's are single points on the r²SCAN+rVV10 structures. Energies, gaps and charges are taken on four k-points that include Γ, after a search for lower electronic states, which also tries spin in the main method, and in the others if the gap is narrow. A gap is between the last filled and the first empty level there, a defect's included. The smooth cutoff is centred at 570 eV, or 510 eV in HSE06. The film is a bulk cell with no surfaces, whose plane is held at this strain from the same composition's stress-free wurtzite phase (positive is tensile). Its height is free. The cations are in one fixed quasi-random arrangement. Coordinations are Hoppe's effective ones, with their weighted bond lengths. The dopants' and vacancies' sites aren't searched again in the reversed state, so it can differ in energy. Uniform reversal is a climbing elastic band on which the columns of atoms along c are held in step. The atoms are otherwise free. A barrier is its top over the starting state. That top wasn't tested for a second unstable direction, so a lower way may lie beside it. The polarisation is half the charge that a reversal moves along c, by Berry phases. Those phases, and the images' and the reversed state's energies, are at (¼, ¼, ¼). The steepest slope is the field along c at which the band's own path would run downhill throughout. Nothing is relaxed in a field, so it only estimates the intrinsic coercive field. Real films switch by nuclei and moving walls, at lower fields. The free path holds no atoms, and its barrier depends on the cell's size. It was searched with PET-MAD, on which its way between the saddles rests. The other methods have only the saddle that is highest in the main one.", "known_errors": ["The checks against measurements give mean differences, for r²SCAN+rVV10 unless another method is named. Our marks were set beforehand. A value's is in brackets, and changes between compositions or stresses have to be within 50% of their size, with 80% going the right way.", "The polarisation, against the remanent one of AlScN, AlBN, AlYN, AlGdN, GaScN and ZnMgO films: 7% off on 15 values (mark 10%); the changes are 37% off; 6 of 6 go the right way. This met our marks.", "The steepest slope of a uniform reversal's energy against its polarisation, in stress-free cells, against alloy films' coercive fields: 4.0 times as large on 9 values (mark 50%). This missed our marks. In clamped AlScN it's 6 times. Films switch by nuclei and moving walls.", "That slope's relative changes, against those of coercive fields: the changes are 39% off; 12 of 14 go the right way. This met our marks.", "Barriers have no measured values. Other dopants weren't checked, nor the effects of vacancies.", "VASP's r²SCAN+rVV10 differs by 1% on 6 barriers (of 228 meV per formula unit on average).", "In undoped crystals, on 24 barriers (of 409 meV per formula unit on average), the differences from the RPA are 3% for r²SCAN+rVV10, 4% for r²SCAN, 8% for PBEsol, 4% for LDA and 2% for HSE06.", "The free path is searched twice, the second time harder, and the lower sound one is kept. ", "Our DFT code warns that the Berry phases' mesh is coarse, but 2×2×4 k-points changed 7 polarisations by 0.2% at most.", "Another quasi-random arrangement of the dopants changed 12 uniform barriers by 4% on average, and 19 meV per formula unit at most."], "starting_state": {"r²SCAN+rVV10": {"a_A": 3.21, "c_A": 4.899, "c_over_a": 1.526, "mean_u": 0.3922, "least_and_most_buckling_of_a_column_A": [0.38, 0.58], "volume_per_cation_site_A3": 21.86, "by_element": {"Al": {"coordination": 4.0, "bond_A": 1.908, "bader_charge_e": 2.5}, "Mg": {"coordination": 4.0, "bond_A": 2.068, "bader_charge_e": 1.7}, "Ti": {"coordination": 3.9, "bond_A": 1.939, "bader_charge_e": 2.05}, "N": {"coordination": 3.9, "bond_A": 1.919, "bader_charge_e": -2.39}}, "mean_stress_in_the_plane_GPa": 7.8}, "gap_eV": {"r²SCAN+rVV10": 2.16, "HSE06": 3.09}}, "uniform_reversal": {"by the layered hexagonal structure": {"motion": "Each buckled layer flattens, and buckles the other way.", "barrier_meV_per_formula_unit": {"r²SCAN+rVV10": 182.8, "r²SCAN": 191.5, "PBEsol": 152.5, "LDA": 148.1, "HSE06": 182.3}, "polarisation_uC_per_cm2": {"r²SCAN+rVV10": 118.4, "r²SCAN": 118.7, "PBEsol": 116.5, "LDA": 117.8}, "steepest_slope_as_a_field_there_and_back_MV_per_cm": {"r²SCAN+rVV10": [20.5, 19.5], "r²SCAN": [21.3, 20.2], "PBEsol": [17.5, 16.5], "LDA": [17.5, 16.5]}, "reversed_state's_energy_meV_per_formula_unit": {"r²SCAN+rVV10": 5.4, "r²SCAN": 5.4, "PBEsol": 5.1, "LDA": 5.1}, "r²SCAN+rVV10": {"anions'_mean_travel_against_the_cations_A": 1.055, "effective_charge_of_an_anion_over_that_travel_e": -3.06, "images": {"charge_switched_uC_per_cm2": [0.0, 8.5, 19.9, 35.4, 55.4, 82.3, 117.8, 155.8, 183.3, 202.6, 217.0, 228.2, 236.8], "energy_meV_per_formula_unit": [0.0, 11.3, 40.9, 83.4, 128.4, 166.6, 182.7, 164.3, 124.0, 81.2, 43.3, 15.8, 5.4], "largest_force_left_eV_per_A": 0.04}}, "top": {"r²SCAN+rVV10": {"a_A": 3.21, "c_A": 4.308, "c_over_a": 1.342, "mean_u": 0.4994, "least_and_most_buckling_of_a_column_A": [0.0, 0.02], "volume_per_cation_site_A3": 19.22, "by_element": {"Al": {"coordination": 4.0, "bond_A": 1.885, "bader_charge_e": 2.53}, "Mg": {"coordination": 4.4, "bond_A": 2.011, "bader_charge_e": 1.7}, "Ti": {"coordination": 4.4, "bond_A": 1.932, "bader_charge_e": 2.06}, "N": {"coordination": 4.1, "bond_A": 1.896, "bader_charge_e": -2.42}}, "mean_stress_in_the_plane_GPa": -18.1}, "gap_eV": {"r²SCAN+rVV10": 1.35, "HSE06": 2.25}}}}, "lowest_free_path_found": {"search": "PET-MAD relaxed 10 paths, towards 1 reversed state. The one that was kept, by its r²SCAN+rVV10 top, began as the route by the layered hexagonal structure, taken by single columns. It has 19 high summits in PET-MAD, of which r²SCAN+rVV10 refined 1.", "barrier_meV_per_formula_unit": {"r²SCAN+rVV10": 71.9, "r²SCAN": 69.5, "PBEsol": 68.7, "LDA": 71.0, "HSE06": 69.4}, "r²SCAN+rVV10": {"barrier_eV_per_cell": 3.45, "barrier_over_the_lowest_uniform_one": 0.39, "columns_at_the_top": {"under a fifth of the way": 7, "on their way": 1, "over four fifths of the way": 16}}, "top": {"r²SCAN+rVV10": {"a_A": 3.21, "c_A": 4.935, "c_over_a": 1.537, "mean_u": 0.5406, "least_and_most_buckling_of_a_column_A": [-0.6, 0.57], "volume_per_cation_site_A3": 22.02, "by_element": {"Al": {"coordination": 3.9, "bond_A": 1.901, "bader_charge_e": 2.5}, "Mg": {"coordination": 3.9, "bond_A": 2.057, "bader_charge_e": 1.7}, "Ti": {"coordination": 4.0, "bond_A": 1.936, "bader_charge_e": 2.05}, "N": {"coordination": 3.9, "bond_A": 1.912, "bader_charge_e": -2.39}}, "mean_stress_in_the_plane_GPa": 5.9}, "gap_eV": {"r²SCAN+rVV10": 1.94, "HSE06": 2.87}}}, "changes": {"from": "AlN with Mg on 8.33% of the cation sites and Ti on 8.33% of the cation sites, as a (0001) film at 0% biaxial strain", "the barrier to uniform reversal by the layered hexagonal structure, in meV per formula unit": {"r²SCAN+rVV10": -136.1, "r²SCAN": -134.2, "PBEsol": -130.6, "LDA": -136.0, "HSE06": -134.0, "methods_agree_on_the_sign": "yes"}, "the barrier on the lowest free path found, in meV per formula unit": {"r²SCAN+rVV10": -8.0, "r²SCAN": -6.9, "PBEsol": -8.5, "LDA": -9.4, "HSE06": -6.8, "methods_agree_on_the_sign": "yes"}, "the polarisation that reverses by the layered hexagonal structure, in μC/cm²": {"r²SCAN+rVV10": -10.6, "r²SCAN": -10.2, "PBEsol": -11.2, "LDA": -11.8, "methods_agree_on_the_sign": "yes"}}, "r²SCAN+rVV10_structure_at_the_top_by_the_layered_hexagonal_structure": {"cell_A": [[9.63, 0.0, 0.0], [0.0, 11.12, 0.0], [0.0, 0.0, 8.617]], "fractional_positions": {"Al": "0.0022 0.9995 0.9745; 0.1673 0.2469 0.9740; 0.0009 0.1649 0.2226; 0.1662 0.4131 0.2181; 0.9969 0.9995 0.4717; 0.1640 0.2479 0.4721; 0.9997 0.1656 0.7237; 0.1622 0.4114 0.7278; 0.0016 0.5007 0.9686; 0.1657 0.7537 0.9596; 0.0018 0.6678 0.2230; 0.1668 0.9201 0.2292; 0.9982 0.5007 0.4779; 0.1632 0.7520 0.4863; 0.9992 0.6664 0.7237; 0.1649 0.9209 0.7170; 0.3316 0.0000 0.9738; 0.4979 0.2492 0.9667; 0.3336 0.1668 0.2296; 0.4971 0.4120 0.2188; 0.5024 0.2475 0.4795; 0.3322 0.1644 0.7168; 0.3323 0.4990 0.9604; 0.4997 0.7517 0.9560; 0.4998 0.9224 0.2230; 0.5039 0.7530 0.4903; 0.5016 0.9219 0.7235; 0.8340 0.2500 0.9656; 0.6642 0.1655 0.2164; 0.6695 0.9998 0.4723; 0.8320 0.2477 0.4807; 0.6670 0.1638 0.7300; 0.8358 0.4161 0.7238; 0.6654 0.4995 0.9587; 0.8368 0.7498 0.9674; 0.8338 0.9199 0.2164; 0.6681 0.5001 0.4883; 0.8355 0.7528 0.4793; 0.6716 0.6691 0.7236; 0.8344 0.9185 0.7299", "Mg": "0.3341 0.0001 0.4725; 0.5023 0.4122 0.7278; 0.3325 0.6700 0.7253; 0.6665 0.9997 0.9739", "Ti": "0.3307 0.6675 0.2198; 0.3323 0.4973 0.4873; 0.8339 0.4143 0.2227; 0.6674 0.6685 0.2230", "N": "0.9998 0.0014 0.2225; 0.1647 0.2495 0.2223; 0.9976 0.1666 0.4717; 0.1594 0.4146 0.4700; 0.9988 0.0024 0.7232; 0.1638 0.2483 0.7235; 0.9988 0.1672 0.9741; 0.1658 0.4157 0.9747; 0.0032 0.5011 0.2230; 0.1644 0.7520 0.2228; 0.9991 0.6648 0.4702; 0.1564 0.9130 0.4705; 0.0000 0.4996 0.7232; 0.1561 0.7555 0.7231; 0.0017 0.6649 0.9758; 0.1655 0.9167 0.9754; 0.3320 0.0019 0.2173; 0.4996 0.2489 0.2238; 0.3319 0.1776 0.4726; 0.5048 0.4169 0.4656; 0.3317 0.9993 0.7292; 0.5007 0.2391 0.7222; 0.3322 0.1679 0.9734; 0.4987 0.4187 0.9799; 0.3306 0.4968 0.2253; 0.5006 0.7532 0.2235; 0.3343 0.6695 0.4682; 0.5095 0.9125 0.4703; 0.3230 0.4946 0.7179; 0.5113 0.7539 0.7229; 0.3328 0.6655 0.9775; 0.4912 0.9116 0.9755; 0.6685 0.0009 0.2283; 0.8343 0.2483 0.2231; 0.6690 0.1674 0.4706; 0.8333 0.4161 0.4721; 0.6703 0.0002 0.7168; 0.8342 0.2514 0.7231; 0.6679 0.1773 0.9748; 0.8345 0.4183 0.9744; 0.6631 0.4979 0.2233; 0.8366 0.7511 0.2235; 0.6693 0.6655 0.4711; 0.8348 0.9153 0.4715; 0.6772 0.5049 0.7237; 0.8357 0.7502 0.7228; 0.6679 0.6662 0.9753; 0.8436 0.9110 0.9741"}}, "run_times": ["one route's r²SCAN+rVV10 relaxations and elastic bands in our DFT code, with starts and steps from PET-MAD (96 atoms): 511 s on 8 vCPUs (AMD EPYC 9755).", "a search for paths with PET-MAD, and its r²SCAN+rVV10 saddles in our DFT code, 2 runs (96 atoms): 2,329 to 7,187 s each on 16 vCPUs (AMD EPYC 9755, Intel Xeon 6975P-C).", "r²SCAN+rVV10 single points in our DFT code, with a search for lower electronic states and Bader charges (96 atoms): 347 s on 8 vCPUs (AMD EPYC 9755).", "the phases, bands and saddle relaxed again in r²SCAN, in our DFT code, with steps from PET-MAD (96 atoms): 411 s on 8 vCPUs (AMD EPYC 9755).", "r²SCAN single points in our DFT code, with a search for lower electronic states (96 atoms): 175 s on 8 vCPUs (AMD EPYC 9755).", "the phases, bands and saddle relaxed again in PBEsol, in our DFT code, with steps from PET-MAD (96 atoms): 316 s on 8 vCPUs (AMD EPYC 9755).", "PBEsol single points in our DFT code, with a search for lower electronic states (96 atoms): 51 s on 8 vCPUs (AMD EPYC 9755).", "the phases, bands and saddle relaxed again in LDA, in our DFT code, with steps from PET-MAD (96 atoms): 270 s on 8 vCPUs (AMD EPYC 9755).", "LDA single points in our DFT code, with a search for lower electronic states (96 atoms): 46 s on 8 vCPUs (AMD EPYC 9755).", "HSE06 single points in our DFT code, with a search for lower electronic states (96 atoms): 26 s on one H100.", "r²SCAN+rVV10 single points in our DFT code, with a search for lower electronic states and Berry phases (96 atoms): 529 s on 8 vCPUs (AMD EPYC 9755).", "r²SCAN single points in our DFT code, with a search for lower electronic states and Berry phases (96 atoms): 348 s on 8 vCPUs (AMD EPYC 9755).", "PBEsol single points in our DFT code, with a search for lower electronic states and Berry phases (96 atoms): 82 s on 8 vCPUs (AMD EPYC 9755).", "LDA single points in our DFT code, with a search for lower electronic states and Berry phases (96 atoms): 77 s on 8 vCPUs (AMD EPYC 9755)."]}